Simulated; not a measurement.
{"formula": "LaZnSn", "space_group": "P-6m2", "property": "orbital make-up of the electronic states", "method": {"name": "r²SCAN, with Löwdin's projections of the states", "program": "our DFT code", "known_error": "In our tests on 61 crystals, our DFT code and VASP agreed within 0.05 eV on a centre and 1 point on a share nine times in ten, but another choice of orbitals often changes a share by 10 to 60% of itself, and typically moves a centre by 0.1 eV, or by 0.3 for an early metal's d and 0.7 for a metal's p."}, "notes": ["Our DFT code projects the states on free atoms' orbitals, made orthogonal by Löwdin's method, and our own script averages over energy, so counts and shares are approximate.", "A shell's centre is the mean energy of the middle 80% of its filled states, over all its element's atoms, and its marks are the means around their 10% and 90% points. Its count includes its share of the bonds, so a formally empty shell has one too.", "In our tests against measurement (in arXiv:1505.05245 and arXiv:2007.11150), r²SCAN put the d states of Zn and Cd 1.6 to 3.2 eV too high.", "Energies are from the Fermi level, and states are counted down to −12 eV, or −17 for La 5d, Zn 3d, Sn 5s and Sn 5p. A shell may have gaps between its marks, so its centre is a mean and needn't be a level. Weight in a distant band can pull a mark far out, and the centre too.", "Densities of states are of both spins, and are converged to about 5%, except beside narrow peaks and in dips. Those at the Fermi level are averaged over about 0.1 eV, so beside a steep edge they take in its tail.", "The rest of the states lies in shells that aren't named, such as most elements' outer s, or in no orbital, as between the atoms. Most metals' empty p shells aren't projected on, so their neighbours' counts and shares take in part of that weight.", "The d shell of La is wide enough to take in part of the neighbours' states, so its weight in the filled states and at the Fermi level can be too high.", "The f shell of La is empty in the free atom, so its count is mixed in from other states, and its weight in the filled states and at the Fermi level depends much on the projection.", "These states are calculated without spin–orbit coupling, which would split Sn 5p."], "caution": "The crystal's structure or ground state is in some doubt; see the notes after the results.", "structure": {"cell": {"a": 4.538, "c": 13.306}, "sites": [["La", "1a", 0, 0, 0], ["La", "2g", 0, 0, 0.3312], ["Zn", "1d", "1/3", "2/3", 0.5], ["Zn", "2i", "2/3", "1/3", 0.1324], ["Sn", "1f", "2/3", "1/3", 0.5], ["Sn", "2h", "1/3", "2/3", 0.1757]], "relaxed_in": "r²SCAN", "starting_structure": "a calculated one from the Alexandria database"}, "values": {"filled_shells": {"La 5d": {"electrons_per_atom": 2.3, "centre_eV": -1.96, "lower_mark_eV": -6.5, "upper_mark_eV": -0.2}, "La 4f": {"electrons_per_atom": 0.1, "centre_eV": -1.57, "lower_mark_eV": -4.9, "upper_mark_eV": -0.3}, "Zn 3d": {"electrons_per_atom": 9.9, "centre_eV": -7.54, "lower_mark_eV": -7.9, "upper_mark_eV": -7.2}, "Sn 5s": {"electrons_per_atom": 1.4, "centre_eV": -7.64, "lower_mark_eV": -8.8, "upper_mark_eV": -4.2}, "Sn 5p": {"electrons_per_atom": 3.4, "centre_eV": -2.22, "lower_mark_eV": -5.0, "upper_mark_eV": -1.0}}, "states_at_the_fermi_level_per_eV_per_atom": 0.62, "mean_states_per_eV_per_atom_in_ranges_from_the_fermi_level": {"−1.5 to 0 eV": 0.61, "−0.3 to 0 eV": 0.47, "0 to 0.3 eV": 0.45, "0 to 1.5 eV": 0.6}, "shares_at_the_fermi_level_percent": {"La 5d": 73, "Sn 5p": 8, "La 4f": 4, "Zn 3d": 1, "the rest": 14}, "states_at_the_fermi_level_per_eV_per_atom_of_its_element": {"La 5d": 1.36, "La 4f": 0.078, "Zn 3d": 0.011, "Sn 5s": 0.009, "Sn 5p": 0.16}}, "ground_state": {"method": "r²SCAN", "program": "our DFT code", "energy_above_hull_meV_per_atom": 28, "magnetic_order": "none"}, "notes_on_the_results": {"notes": ["Within 1.5 eV of the Fermi level the density of states, per eV and atom and averaged over about 0.1 eV, is highest (1.50) at −1.30 eV. It stays above half of that from −1.48 to −1.12 eV. Within 1.5 eV of the Fermi level it is lowest (0.18) at +0.80 eV.", "The remaining notes are on the crystal's structure and ground state.", "The crystal lies 28 meV per atom above another structure of this formula, one from the Materials Project in space group P6_3/mmc."]}, "run_times": {"this_property": ["Our DFT code, r²SCAN single point with density of states (9 atoms, 243 k-points, 1,445-point k-mesh for the density of states): 23 s on 16 vCPUs (AMD EPYC)."]}}